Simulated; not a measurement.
{"formula": "TmMnGe", "space_group": "Pnma", "property": "altermagnetism and spin splitting", "method": {"name": "r²SCAN", "program": "our DFT code", "known_error": "Its classing of a given order agreed with a second analysis for all 137 antiferromagnets in our tests, so it is as sure as the calculated order and structure."}, "notes": ["The class leaves out the moments of the 4f electrons that are held in the core, and so holds only while those have no order of their own.", "The remaining notes are on the crystal's structure and ground state.", "Tm is calculated as trivalent, with its 4f electrons held in the core, so their moment and levels are left out. Its PAW file is pslibrary's, regenerated with an added f projector that was set by agreement with VASP.", "r²SCAN can give a metal moments that are too large, or that the real one lacks, and can choose the wrong order.", "r²SCAN's large moments on Mn made several metals' volumes over 5% too large in our tests."], "caution": "The crystal's structure or ground state is in some doubt; see the notes after the results.", "structure": {"cell": {"a": 6.948, "b": 4.082, "c": 8.1}, "sites": [["Tm", "4c", 0.0306, 0.25, 0.1799], ["Mn", "4c", 0.1371, 0.25, 0.5592], ["Ge", "4c", 0.265, 0.25, 0.8763]], "relaxed_in": "r²SCAN", "starting_structure": "a measured one from the Crystallography Open Database"}, "values": {"is_altermagnet_without_4f_moments": false, "largest_spin_moment_within_a_sphere_without_4f_moments_μB": 3.8, "best_other_order_less_best_altermagnet_meV_per_magnetic_atom": -11}, "ground_state": {"method": "r²SCAN", "program": "our DFT code", "energy_above_hull_meV_per_atom": 0, "magnetic_order_without_4f_moments": "antiferromagnetic"}, "notes_on_the_results": {"notes": ["In the calculated order, spins are opposed in half of the Mn–Mn pairs at 2.95 Å and in none at 4.08 Å. The real crystal's pattern can be another.", "It isn't an altermagnet, since a translation takes one spin's atoms to the other's, which makes the two spins' bands the same at every k-point. Of the orders that were searched, the best altermagnet lies 11 meV per Mn higher. That compares the best order of each sort on the structure and k-points of the search's rougher runs, and so leaves out what each gains by relaxing.", "The remaining notes are on the crystal's structure and ground state.", "In its magnetic order, a distortion strains the crystal by up to 1.1% and shifts atoms by up to 0.03 Å, which is averaged out in the structure that is given."]}}